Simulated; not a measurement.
{"material": "amorphous SiO₂/largely crystalline HfO₂ with an oxide layer of Pa, at 3.6×10¹⁴ cations/cm²", "family": "thinner and thicker dipole layers between amorphous silica and largely crystalline hafnia", "design": {"dopant": "Pa", "codopant": null, "share": 50, "cations": 4}, "added_cations_1e14_per_cm2": {"Pa": 3.63}, "method": "Learned potentials made this structure. NEP89 quenched the two films, and PET-MAD relaxed them, and then, with every mass set to 25 u, melted the middle of the stack at 5000 K, held it at 3200 K for 4.5 ps, cooled it to 1400 K in 9 ps and then to 100 K, and relaxed it. r²SCAN at 500 eV (PAW, Γ point, dipole correction) then relaxed it for up to 12 steps, towards 0.12 eV/Å. Atoms tagged 0 stayed where the potentials put them, and those tagged 2 moved as one body. The undoped stacks' and crystalline oxides' values were calculated beforehand in the DFT code, with the same PAW files. A threshold shift is the vacuum step of a blank, which is the same stack with a layer of HfO₂, less this stack's. The blank's layer has as many cations as this one. What HSE06 adds to the blank is taken from a blank with eight. No cell was tested for whether bonds still join the silica to the hafnia.", "check_against_measurements": "At this dose the method failed its check. With La, Al and Y, mean shifts from the blank were 0.165 V off, where predicting no shift gives 0.166, though the three came out in the measured order. From the stack with no layer, which wasn't the check's zero, they were 0.05 V off. The measured values were interpolated or scaled from other doses, and the other elements and quantities are unchecked at this one. No measured shift was compared for Pa.", "limits": "There is no silicon channel, gate metal or fixed charge, and the layer was put at the interface by hand. The potentials have no explicit long-range electrostatics. PET-MAD's energies favour large dipoles more than r²SCAN's do, so it probably exaggerates differences between layers. The slab's free faces can set its gap. The melt's height is fixed by an assumed volume for each oxide, which the added thickness mostly repeats.", "note": "This is one small glass. Its step scatters from glass to glass by 0.6 to 1.2 V, depending on the layer, so only the mean of many is a prediction. A state's shares are as the DFT code divides it among the atoms, and another division would give other shares.", "zero_of_the_shifts": "The blank only adds HfO₂ to HfO₂, which should shift nothing, yet its vacuum step lies 0.21 ± 0.05 V from that of the stack with no layer, for an unknown cause. So the zero of these shifts is unsure by about that much, and those from the blank were mostly more negative than the measured ones.", "threshold_shift_of_all_cells_V": {"mean": -0.233, "standard_error": 0.067, "cells": 126, "mean_from_the_stack_with_no_layer": -0.027}, "r2SCAN": {"vacuum_step_hafnia_less_silica_eV": -1.018, "slab_gap_eV": 2.91, "highest_filled_state_shares": {"O": 0.94, "Si": 0.0, "Hf": 0.06, "Pa": 0.0}, "lowest_empty_state_shares": {"O": 0.12, "Si": 0.0, "Hf": 0.01, "Pa": 0.87}, "threshold_shift_V": -0.864, "largest_force_left_eV_per_angstrom": 0.064, "dopants": {"Pa": {"effective_coordination_number": 5.04, "oxygen_bond_angstrom": 2.158, "share_of_its_oxygens_on_Si": 0.45, "share_of_its_oxygens_on_Hf": 0.55}}, "Si_O_Si_bridges": 42, "oxygens_on_one_Si": 13, "O_O_bonds": 0}, "structure_from_the_learned_potentials": {"cell_angstrom": [10.5, 10.5, 28.0], "elements": "O O Si O O O O Si O O O Si O O O Si O Si Si O O O O O O O Si O Si Si O O O Si O O Si O Si O Si O O O O Si O O Si O Si O O O O Si O O Si O O Si Si O O Si Si O Si Si O O O Hf O Hf O Hf Hf Hf Hf Hf O O O O O Hf O O O O O O O Hf O Hf O Hf O Hf O O Hf O Hf O Hf O O O Hf O O O O Hf O O O O O Hf O Hf Hf O O O Hf O Hf O O O O Hf O Hf O O O O O O O O Pa O O Pa O O O Pa Pa O", "tags": "01110110011110011111010011011001010100000110011000001100011110110000110111122212122222121112121122212221112212111122212212121121121111112222212111111111111111", "positions_angstrom": [[8.967, 6.445, 8.289], [7.498, 1.035, 12.822], [2.962, 3.529, 11.632], [4.837, 6.659, 9.971], [9.405, 0.626, 8.175], [10.348, 4.227, 12.93], [9.401, 5.009, 10.437], [9.169, 3.607, 6.42], [5.308, 5.463, 5.461], [1.964, 5.489, 13.746], [8.398, 5.763, 12.587], [7.463, 6.97, 11.914], [5.993, 6.331, 12.255], [7.286, 8.563, 8.053], [1.901, 3.538, 7.702], [8.956, 0.19, 15.579], [5.124, 9.513, 16.944], [2.06, 4.392, 9.057], [9.676, 10.451, 9.615], [2.835, 9.633, 9.932], [4.008, 9.13, 7.542], [3.679, 4.618, 9.108], [6.119, 5.39, 7.894], [0.86, 5.498, 8.962], [2.095, 0.044, 12.531], [7.698, 8.29, 12.796], [3.455, 10.267, 8.537], [3.824, 0.898, 14.86], [1.693, 9.767, 11.128], [6.698, 5.622, 6.342], [3.082, 10.198, 5.38], [8.561, 0.594, 10.554], [2.336, 0.606, 7.714], [7.004, 8.574, 14.257], [7.866, 4.524, 5.995], [8.537, 1.679, 16.004], [9.377, 0.523, 6.548], [7.292, 7.122, 5.986], [1.704, 3.716, 6.099], [3.676, 7.601, 5.246], [1.979, 0.696, 6.119], [0.576, 0.179, 10.355], [3.81, 2.362, 10.988], [3.804, 6.419, 7.426], [4.608, 0.813, 9.06], [1.141, 4.052, 13.951], [3.578, 7.344, 12.304], [8.884, 2.026, 6.096], [8.414, 7.812, 8.964], [9.402, 3.874, 8.005], [4.685, 5.792, 8.617], [0.396, 0.261, 5.971], [1.78, 3.803, 10.538], [10.493, 1.748, 18.274], [2.661, 4.949, 5.537], [9.754, 5.168, 8.91], [0.123, 4.007, 5.738], [8.391, 3.101, 11.68], [7.717, 1.684, 11.365], [3.976, 4.813, 11.878], [7.708, 7.298, 10.366], [7.172, 8.71, 6.419], [9.169, 4.453, 11.901], [6.401, 2.038, 10.492], [8.358, 9.813, 6.05], [4.127, 9.036, 5.925], [3.829, 6.07, 5.843], [2.122, 2.226, 5.543], [4.514, 6.325, 11.542], [4.95, 1.316, 10.582], [5.762, 9.239, 5.753], [9.561, 8.846, 9.366], [9.382, 9.764, 16.887], [7.265, 3.028, 17.178], [7.713, 9.902, 14.913], [3.813, 9.436, 21.219], [0.312, 5.555, 22.699], [2.06, 1.6, 22.322], [1.857, 7.415, 13.313], [7.309, 4.192, 21.229], [5.668, 5.773, 18.665], [2.062, 6.852, 22.327], [9.052, 5.602, 20.747], [7.314, 8.0, 22.754], [9.049, 0.352, 20.736], [0.311, 7.998, 22.75], [1.124, 8.349, 11.691], [0.311, 4.189, 21.224], [0.338, 9.743, 19.144], [7.254, 7.212, 15.091], [2.168, 1.78, 16.913], [5.564, 8.322, 20.938], [7.305, 4.3, 19.056], [2.06, 5.601, 20.744], [9.598, 6.862, 17.065], [0.434, 8.347, 16.36], [7.309, 2.747, 22.752], [7.311, 9.438, 21.219], [9.058, 3.076, 20.935], [8.912, 5.641, 18.627], [9.06, 8.322, 20.935], [0.31, 9.437, 21.22], [7.306, 0.305, 22.693], [3.85, 4.413, 19.1], [3.662, 8.228, 16.746], [4.388, 6.638, 15.548], [9.057, 1.601, 22.321], [5.56, 3.075, 20.938], [2.082, 0.414, 18.573], [5.563, 5.604, 20.745], [5.585, 4.426, 17.11], [2.24, 3.112, 13.013], [0.489, 3.146, 16.879], [1.959, 9.756, 16.881], [3.813, 0.302, 22.692], [2.063, 3.072, 20.932], [0.312, 2.745, 22.744], [9.04, 0.298, 18.686], [5.558, 0.352, 20.734], [3.812, 7.997, 22.749], [0.332, 4.921, 19.094], [2.062, 8.322, 20.935], [7.281, 6.81, 18.474], [5.563, 6.851, 22.332], [7.281, 9.708, 19.114], [3.859, 3.039, 17.399], [5.559, 1.598, 22.322], [3.68, 9.621, 19.064], [1.737, 7.221, 17.36], [0.303, 0.305, 22.692], [5.536, 0.276, 18.454], [3.719, 3.691, 15.421], [2.212, 5.721, 18.636], [5.566, 1.847, 16.868], [3.862, 1.59, 18.803], [0.857, 2.596, 14.878], [7.308, 5.555, 22.709], [9.06, 6.852, 22.331], [3.808, 2.744, 22.751], [3.811, 4.189, 21.226], [2.058, 0.35, 20.739], [7.462, 1.62, 18.547], [3.811, 5.554, 22.701], [5.523, 9.156, 14.063], [10.417, 7.436, 14.6], [0.258, 4.738, 15.348], [5.598, 2.987, 13.739], [4.045, 6.899, 18.286], [5.696, 0.836, 13.858], [10.333, 10.455, 14.724], [7.351, 4.446, 15.228], [8.96, 5.842, 15.163], [9.071, 4.162, 17.194], [5.026, 0.313, 11.844], [2.086, 4.264, 17.317], [1.887, 0.595, 14.615], [5.108, 4.874, 14.688], [2.283, 8.568, 14.89]]}, "structure_after_r2SCAN": {"cell_angstrom": [10.5, 10.5, 28.0], "elements": "O O Si O O O O Si O O O Si O O O Si O Si Si O O O O O O O Si O Si Si O O O Si O O Si O Si O Si O O O O Si O O Si O Si O O O O Si O O Si O O Si Si O O Si Si O Si Si O O O Hf O Hf O Hf Hf Hf Hf Hf O O O O O Hf O O O O O O O Hf O Hf O Hf O Hf O O Hf O Hf O Hf O O O Hf O O O O Hf O O O O O Hf O Hf Hf O O O Hf O Hf O O O O Hf O Hf O O O O O O O O Pa O O Pa O O O Pa Pa O", "tags": "01110110011110011111010011011001010100000110011000001100011110110000110111122212122222121112121122212221112212111122212212121121121111112222212111111111111111", "positions_angstrom": [[8.967, 6.445, 8.289], [7.574, 1.034, 12.808], [2.958, 3.53, 11.625], [4.846, 6.665, 9.954], [9.405, 0.626, 8.175], [10.075, 4.122, 13.09], [9.482, 5.044, 10.464], [9.169, 3.607, 6.42], [5.308, 5.463, 5.461], [1.687, 5.454, 13.176], [8.22, 5.599, 12.479], [7.418, 6.911, 11.845], [5.912, 6.403, 12.255], [7.286, 8.563, 8.053], [1.901, 3.538, 7.702], [9.052, 0.11, 15.342], [5.231, 9.46, 16.669], [2.055, 4.393, 9.053], [9.647, 10.411, 9.589], [2.802, 9.642, 9.902], [4.008, 9.13, 7.542], [3.672, 4.627, 9.118], [6.119, 5.39, 7.894], [0.86, 5.498, 8.962], [2.085, 0.076, 12.444], [7.802, 8.191, 12.725], [3.455, 10.267, 8.537], [3.842, 0.803, 14.659], [1.642, 9.829, 11.054], [6.698, 5.622, 6.342], [3.082, 10.198, 5.38], [8.436, 0.383, 10.512], [2.336, 0.606, 7.714], [7.062, 8.451, 14.168], [7.866, 4.524, 5.995], [8.563, 1.572, 15.767], [9.377, 0.523, 6.548], [7.292, 7.122, 5.986], [1.704, 3.716, 6.099], [3.676, 7.601, 5.246], [1.979, 0.696, 6.119], [0.532, 0.266, 10.304], [3.821, 2.358, 11.005], [3.804, 6.419, 7.426], [4.608, 0.813, 9.06], [1.077, 4.048, 13.846], [3.463, 7.377, 12.147], [8.884, 2.026, 6.096], [8.414, 7.812, 8.964], [9.402, 3.874, 8.005], [4.685, 5.792, 8.617], [0.396, 0.261, 5.971], [1.782, 3.782, 10.528], [10.558, 1.779, 18.07], [2.661, 4.949, 5.537], [9.754, 5.168, 8.91], [0.123, 4.007, 5.738], [8.559, 2.94, 11.402], [7.721, 1.577, 11.301], [3.997, 4.804, 11.891], [7.658, 7.26, 10.313], [7.172, 8.71, 6.419], [9.105, 4.35, 11.835], [6.408, 2.032, 10.472], [8.358, 9.813, 6.05], [4.127, 9.036, 5.925], [3.829, 6.07, 5.843], [2.122, 2.226, 5.543], [4.456, 6.346, 11.502], [4.96, 1.309, 10.59], [5.762, 9.239, 5.753], [9.603, 8.807, 9.326], [9.534, 9.732, 16.655], [7.412, 2.958, 16.895], [7.776, 9.783, 14.802], [3.968, 9.396, 20.946], [0.466, 5.515, 22.426], [2.215, 1.559, 22.049], [1.711, 7.404, 13.09], [7.464, 4.152, 20.956], [5.826, 5.709, 18.399], [2.216, 6.812, 22.054], [9.206, 5.562, 20.474], [7.468, 7.96, 22.48], [9.204, 0.311, 20.462], [0.466, 7.957, 22.476], [1.0, 8.425, 11.544], [0.466, 4.149, 20.951], [0.492, 9.716, 18.866], [7.321, 7.064, 14.963], [2.267, 1.851, 16.75], [5.719, 8.281, 20.665], [7.462, 4.259, 18.788], [2.215, 5.561, 20.47], [9.753, 6.815, 16.847], [0.566, 8.315, 16.146], [7.463, 2.707, 22.478], [7.465, 9.398, 20.946], [9.212, 3.035, 20.662], [9.044, 5.619, 18.383], [9.215, 8.282, 20.662], [0.465, 9.397, 20.947], [7.46, 0.265, 22.42], [4.049, 4.38, 18.851], [3.793, 8.138, 16.385], [4.502, 6.57, 15.262], [9.212, 1.561, 22.048], [5.714, 3.035, 20.664], [2.249, 0.362, 18.31], [5.717, 5.564, 20.472], [5.737, 4.365, 16.828], [2.176, 3.05, 12.98], [0.657, 3.29, 16.864], [2.018, 9.838, 16.555], [3.967, 0.262, 22.419], [2.217, 3.032, 20.659], [0.466, 2.705, 22.471], [9.177, 0.286, 18.426], [5.713, 0.312, 20.46], [3.966, 7.956, 22.476], [0.502, 4.76, 18.734], [2.216, 8.282, 20.662], [7.428, 6.766, 18.228], [5.717, 6.811, 22.058], [7.431, 9.664, 18.837], [4.016, 3.02, 17.119], [5.714, 1.558, 22.049], [3.811, 9.592, 18.8], [1.9, 7.287, 17.214], [0.458, 0.264, 22.418], [5.693, 0.21, 18.17], [3.832, 3.718, 15.146], [2.434, 5.747, 18.394], [5.723, 1.78, 16.476], [4.07, 1.55, 18.493], [0.775, 2.616, 14.836], [7.463, 5.515, 22.436], [9.215, 6.812, 22.058], [3.963, 2.704, 22.478], [3.966, 4.148, 20.953], [2.213, 0.309, 20.466], [7.544, 1.579, 18.292], [3.966, 5.514, 22.428], [5.599, 9.057, 13.95], [10.38, 7.418, 14.39], [0.561, 4.862, 15.273], [5.702, 2.894, 13.58], [4.226, 6.848, 17.973], [5.8, 0.775, 13.884], [10.392, 10.422, 14.443], [7.52, 4.337, 14.985], [9.099, 5.745, 14.976], [9.175, 4.179, 16.892], [5.092, 0.331, 11.868], [2.36, 4.335, 17.07], [1.883, 0.733, 14.482], [5.335, 4.805, 14.471], [2.293, 8.367, 14.741]]}, "run_times": ["melt and quench of 2 cells with the learned potential PET-MAD, 64 runs (158 atoms): 2,570 to 5,644 s each on 4 vCPUs (AMD EPYC, Intel Xeon).", "r²SCAN relaxation, 128 runs (158 atoms): 248 to 4,506 s each on 16 vCPUs (AMD EPYC, Intel Xeon).", "HSE06 single point, 4 runs (158 atoms): 393 to 903 s each on 16 vCPUs (AMD EPYC, Intel Xeon)."]}